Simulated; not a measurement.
{"formula": "Ag5Sb", "space_group": "C2/m", "property": "Mössbauer parameters", "of": {"nucleus": "121Sb"}, "method": {"name": "r²SCAN", "program": "dft", "known_error": "In our tests its isomer shifts missed 16 measured ones by 0.5 mm/s on average, and its quadrupole couplings missed 83 measured ones of various elements, three of them Sb's, by 10% in the median."}, "notes": ["The parameters are for atoms at rest. Velocities are for the γ ray of 37.13 keV. The coupling is eQVzz, for the ground level's tabulated quadrupole moment Q of −543 mb (Stone, IAEA, INDC(NDS)-0833, 2021).", "The isomer shift is against InSb, from the density at the nucleus by a straight line that is fitted to the measured shifts of 16 sites. In our tests that line put InSb itself at +0.47 mm/s, and not at zero. How well it ranks similar crystals hasn't been tested.", "Spin–orbit coupling is left out, which can move the gradients at and beside Sb. In our tests it moved some heavy elements' by next to nothing, and Bi's in Bi₂Se₃ by over half."], "caution": "Some of these results are doubtful; see the notes after them.", "values": {"sites": {"Sb": {"isomer_shift_mm_per_s": -1.65, "quadrupole_coupling_mm_per_s": 1.65, "Vzz_1e21_V_per_m2": -3.77, "asymmetry": 0.06, "Vzz_axis": "at 63° to its shortest bond (to Ag)"}}}, "structure": {"cell": {"a": 5.099, "b": 9.17, "c": 5.037, "beta": 107.65}, "sites": [["Ag", "2a", 0, 0, 0], ["Ag", "4g", 0, 0.3263, 0], ["Ag", "4h", 0, 0.167, 0.5], ["Sb", "2d", 0, 0.5, 0.5]], "relaxed_in": "r²SCAN", "starting_structure": "a calculated one from the Alexandria database"}, "ground_state": {"method": "r²SCAN", "program": "dft", "energy_above_hull_meV_per_atom": 58, "magnetic_order": "none"}, "notes_on_the_results": {"notes": ["At Sb, a coarser mesh of k-points changes the quadrupole coupling by 0.10 mm/s.", "By Löwdin's projections, Sb's valence shell holds 1.83 s and 3.92 p electrons, of which the p orbital along the axis of Vzz holds 1.34 electrons, and the two across it 1.29 each on average. These counts move charge from anions to cations, so they compare only between sites with like neighbours, and to about 0.03 electron. In our tests an imbalance of under 0.2 electron followed the gradient poorly. In a few test crystals an s electron was worth about −19 mm/s of shift, and a p electron +1.", "The remaining notes are on the crystal's structure and ground state.", "Another structure of this formula, one from Alexandria in space group Cmmm, lies 19 meV per atom below the crystal."]}, "run_times": {"this_property": ["r²SCAN single point with electric field gradients, 2 runs (6 atoms): 24 s (1,617 k-points) and 38 s (3,402 k-points) on 16 vCPUs (Intel Xeon).", "r²SCAN single point (6 atoms, 864 k-points): 75 s on 4 vCPUs (Intel Xeon).", "Together these used 22 vCPU-minutes."]}}